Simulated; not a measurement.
{"formula": "Y3Sc2Sb3", "space_group": "P6_3/mcm", "property": "electric field gradients and quadrupole couplings", "method": {"name": "r²SCAN+rVV10", "program": "dft", "known_error": "In our tests on 74 crystals, none a known magnet or with a U, 83 quadrupole couplings lay typically 10% from the measured ones, but small ones can be far off, and in four salts with nearly degenerate d orbitals Fe's Mössbauer splittings were mostly 1.6 to 3 times too large."}, "notes": ["The gradients are for atoms at rest. Vzz is the tensor's principal value of largest size. A coupling is the size of eQVzz/h, for the isotope's tabulated quadrupole moment Q (Stone, IAEA, INDC(NDS)-0833, 2021).", "Spin–orbit coupling is left out, which can move the gradients at and beside Sb. In our tests it moved some heavy elements' by next to nothing, and Bi's in Bi₂Se₃ by over half.", "The gradients are those of the magnetic state, whose order, uneven filling of the orbitals or slight distortion can give a site a gradient or an asymmetry that the structure's symmetry forbids. Where it makes a site's atoms differ, the largest is given. An NQR line leaves out the hyperfine field of that order, which would split it.", "The remaining notes are on the crystal's structure and ground state.", "r²SCAN+rVV10 can give a metal moments that are too large, or that the real one lacks, and can choose the wrong order."], "caution": "Some of these results are doubtful; see the notes after them.", "values": {"sites": {"Y": {"Vzz_1e21_V_per_m2": -3.2, "asymmetry": 0.61}, "Sc": {"Vzz_1e21_V_per_m2": -0.08, "asymmetry": 0.0, "isotope": "45Sc", "quadrupole_coupling_size_MHz": 0.413, "highest_NQR_line_MHz": 0.088}, "Sb": {"Vzz_1e21_V_per_m2": -6.97, "asymmetry": 0.93, "Vzz_axis": "at right angles to c (towards a neighbouring Y)", "isotope": "121Sb", "quadrupole_coupling_size_MHz": 91.5, "highest_NQR_line_MHz": 24.5}}}, "structure": {"cell": {"a": 8.768, "c": 6.088}, "sites": [["Y", "6g", 0.2476, 0, 0.25], ["Sc", "4d", "1/3", "2/3", 0], ["Sb", "6g", 0.6065, 0, 0.25]], "relaxed_in": "r²SCAN+rVV10", "starting_structure": "a calculated one from the Alexandria database"}, "ground_state": {"method": "r²SCAN+rVV10", "program": "dft", "energy_above_hull_meV_per_atom": 33, "magnetic_order": "ferromagnetic"}, "notes_on_the_results": {"notes": ["By Löwdin's projections, Sb's p orbital along the axis of Vzz holds 1.32 electrons, and the two across it 1.29 each on average. These counts move charge from anions to cations, so they compare only between sites with like neighbours, and to about 0.03 electron. In our tests an imbalance of under 0.2 electron followed the gradient poorly.", "At Y and Sc, a coarser mesh of k-points may change the gradient by up to a quarter, or by 0.04 × 10²¹ V/m² where it is small.", "Where the asymmetry is near 1, Vzz's sign and axis say little."]}, "run_times": {"this_property": ["r²SCAN+rVV10 single point with electric field gradients, 2 runs (16 atoms, spin-polarised): 49 s (288 k-points) and 81 s (704 k-points) on 16 vCPUs (AMD EPYC).", "r²SCAN+rVV10 single point (16 atoms, 288 k-points, spin-polarised): 59 s on 16 vCPUs (AMD EPYC).", "Together these used 50 vCPU-minutes."]}}